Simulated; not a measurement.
{"formula": "Cs2Li2CoO4", "space_group": "P-1", "property": "altermagnetism and spin splitting", "method": {"name": "r²SCAN+U (U = 2.3 eV on Co)", "program": "dft", "known_error": "Its classing of a given order agreed with a second analysis for all 137 antiferromagnets in our tests, so it is as sure as the calculated order and structure."}, "notes": ["These values belong to the calculated collinear order, which may well not be the real one, and another order would have others.", "The remaining notes are on the crystal's structure and ground state.", "In our tests on oxides, the gap in r²SCAN with a U missed measured ones by 0.5 eV on average, and was about as often too wide as too narrow.", "r²SCAN+U can choose the wrong magnetic order, or give one to a crystal that really has none."], "values": {"is_altermagnet": false, "largest_spin_moment_within_a_sphere_μB": 2.95}, "structure": {"cell": {"a": 5.716, "b": 5.846, "c": 9.289, "alpha": 84.14, "beta": 74.86, "gamma": 87.01}, "sites": [["Cs", "2i", 0.0117, 0.149, 0.2865], ["Cs", "2i", 0.2815, 0.7232, 0.0216], ["Li", "2i", 0.1985, 0.5878, 0.4216], ["Li", "2i", 0.4211, 0.1856, 0.4458], ["Co", "2i", 0.3631, 0.318, 0.7088], ["O", "2i", 0.1372, 0.3572, 0.5997], ["O", "2i", 0.2401, 0.202, 0.8947], ["O", "2i", 0.3978, 0.8629, 0.4026], ["O", "2i", 0.476, 0.4266, 0.2874]], "relaxed_in": "r²SCAN+U (U = 2.3 eV on Co)", "starting_structure": "a calculated one from the Open Quantum Materials Database"}, "ground_state": {"method": "r²SCAN+U", "program": "dft", "energy_above_hull_meV_per_atom": 3, "magnetic_order": "antiferromagnetic", "kind_of_order_is_decided_in_this_method": false}, "notes_on_the_results": {"notes": ["In the calculated order, spins are opposed in all of the Co–Co pairs at 4.19 Å and in all at 5.52 Å. The real crystal's pattern can be another.", "It isn't an altermagnet, since an inversion takes one spin's atoms to the other's, which makes the two spins' bands the same at every k-point. None of the orders that were searched is one."]}}